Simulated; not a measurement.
{"material": "amorphous Tm₂O₃ on 3C-SiC", "family": "amorphous insulators on silicon, germanium and other cubic channels", "design": {"channel": "3C-SiC", "host": "Tm", "guest": null, "share": 0.4, "nitrogen": 0}, "what": "one periodic stack of amorphous Tm₂O₃ and 3C-SiC(001), with two interfaces", "formula": "Tm32C60O68Si70", "method": "A stack is periodic, with two abrupt interfaces on 3C-SiC(001), and has no native oxide, interlayer, hydrogen or fixed charge. Both of the channel's faces end in Si. The insulator has just enough extra anions to take the electrons of the faces' cut bonds. The insulator was melted and quenched between the faces by the learned potential PET-MAD, with every mass set to 25 u, under restraints that keep the channel whole, its back bonds free of anions, the anions apart and the film unpolarised. Then r²SCAN relaxed it for up to about eight steps at one k-point, with the channel's inner planes held, and lined up the two sides by the potentials at their atoms. The insulator's edges are medians over 6 cells of the glass alone, which PET-MAD quenched and r²SCAN relaxed. They are from PBE0 with 1/ε∞ of exact exchange, in one snapshot of PET-MAD's zero-point and 300 K vibrations. The channel's edges are HSE06's at r²SCAN's lattice, with the valence edge raised as spin–orbit coupling raises r²SCAN's. The code is our DFT code, but for the channel's lattice and spin–orbit shift and the glass's ε∞, which are VASP's.", "check_against_measurements": {"summary": "This method failed its check, against internal photoemission from one group on 12 channels and photoemission from seven groups on silicon. Between channels, a change in the insulator's conduction edge over the channel's valence edge was 0.68 eV off (root mean square), where 0.5 was allowed and predicting no change gives 0.70. A change of insulator was 0.69 eV off for electrons, against 0.64, and 0.87 for holes, against 0.92. Without silica, both were about twice as far off as predicting no change. Against internal photoemission, the conduction edges of insulators other than silica lay 0.5 eV too low on silicon, on average, and 0.5 eV too high on germanium. Barriers for holes were 0.7 eV too high on average, and Al₂O₃'s and HfO₂'s on silicon 0.9 to 2.3 eV too high. Nine of the alloy channels weren't compared, SiGe among them. The channel's gap, which the barrier for electrons subtracts, is unchecked, as are the density, the permittivity and the bonds.", "properties": {}}, "known_limit": "Where our DFT code holds a lanthanide's 4f shell in the core, it uses pslibrary's PAW files with an added f projector. That projector was set by agreement with VASP, so a repeat in VASP isn't wholly independent.", "caveats": ["The potential feels no long-range field, and it sets where the ions near the interface end up, and so the interface's dipole. Melting eight pairs again in r²SCAN moved their mean barriers by up to 0.7 eV, and the standard errors leave that out.", "A stack has a gap if r²SCAN gives it over 0.3 eV at its one k-point. The others are averaged in, and the mean is unsound if they are the majority.", "The learned potential treated Tm as Lu. DFT has Tm with its 4f shell in the core, so the edges leave out any 4f levels.", "By our own rule, a cell is partly crystallised if its cations' strongest Bragg peak is over half a perfect crystal's. Glassy ones have 0.15 to 0.4 of it, and some lie between.", "The hybrid's gaps of these glasses can miss those of real films by about 2 eV either way. Silica's is 9.9 eV against a measured 8.9 (Afanas'ev and Stesmans, 2000)."], "this_stack": {"electron_barrier_ev": 2.976, "hole_barrier_ev": 0.46, "r2scan_gap_at_one_k_point_ev": 2.124}, "mean_of_all_stacks": {"electron_barrier_ev": 2.853, "hole_barrier_ev": 0.583, "percent_with_a_gap": 100.0}, "partly_crystallised": false, "strongest_bragg_peak_of_the_cations": 0.347, "mean_atom_of_the_channel_faces": {"bonds_to_insulator_anions": 2.0, "bonds_to_insulator_cations": 0.0, "bonds_along_the_face": 0.0, "share_with_under_four_bonds": 0.0}, "largest_force_left_ev_angstrom": 0.07, "quench_ps": 14.7, "structure_from_learned_potential": {"lattice_angstrom": [[8.708, 4.354, 0.0], [-4.354, 8.708, 0.0], [0.0, 0.0, 28.858]], "sites_fractional": [["Si", 0.9741, 0.9875, 0.4534], ["Si", 0.3152, 0.1153, 0.4571], ["Si", 0.2235, 0.4159, 0.4582], ["Si", 0.5103, 0.4999, 0.4475], ["Si", 0.4157, 0.793, 0.4572], ["Si", 0.6947, 0.8981, 0.4439], ["Si", 0.598, 0.1979, 0.4433], ["Si", 0.8754, 0.2883, 0.457], ["Si", 0.7851, 0.5949, 0.4467], ["Si", 0.07, 0.6918, 0.457], ["C", 0.25, 0.2559, 0.4182], ["C", 0.3433, 0.9477, 0.4216], ["C", 0.4509, 0.652, 0.4143], ["C", 0.551, 0.351, 0.4103], ["C", 0.6475, 0.0476, 0.4096], ["C", 0.7441, 0.7459, 0.4107], ["C", 0.8491, 0.4425, 0.4157], ["C", 0.9461, 0.1474, 0.418], ["C", 0.0407, 0.8444, 0.4166], ["C", 0.1501, 0.5537, 0.4186], ["Si", 0.0995, 0.2006, 0.3795], ["Si", 0.1958, 0.8982, 0.3799], ["Si", 0.2971, 0.6025, 0.3778], ["Si", 0.3963, 0.3012, 0.3761], ["Si", 0.4926, 0.9971, 0.3764], ["Si", 0.5955, 0.699, 0.3745], ["Si", 0.7021, 0.3989, 0.375], ["Si", 0.8014, 0.1001, 0.3755], ["Si", 0.8983, 0.7978, 0.3755], ["Si", 0.0018, 0.4975, 0.3784], ["C", 0.15, 0.05, 0.3395], ["C", 0.45, 0.15, 0.3395], ["C", 0.35, 0.45, 0.3395], ["C", 0.65, 0.55, 0.3395], ["C", 0.55, 0.85, 0.3395], ["C", 0.85, 0.95, 0.3395], ["C", 0.75, 0.25, 0.3395], ["C", 0.05, 0.35, 0.3395], ["C", 0.95, 0.65, 0.3395], ["C", 0.25, 0.75, 0.3395], ["Si", 0.0, 0.0, 0.3018], ["Si", 0.3, 0.1, 0.3018], ["Si", 0.2, 0.4, 0.3018], ["Si", 0.5, 0.5, 0.3018], ["Si", 0.4, 0.8, 0.3018], ["Si", 0.7, 0.9, 0.3018], ["Si", 0.6, 0.2, 0.3018], ["Si", 0.9, 0.3, 0.3018], ["Si", 0.8, 0.6, 0.3018], ["Si", 0.1, 0.7, 0.3018], ["C", 0.25, 0.25, 0.264], ["C", 0.35, 0.95, 0.264], ["C", 0.45, 0.65, 0.264], ["C", 0.55, 0.35, 0.264], ["C", 0.65, 0.05, 0.264], ["C", 0.75, 0.75, 0.264], ["C", 0.85, 0.45, 0.264], ["C", 0.95, 0.15, 0.264], ["C", 0.05, 0.85, 0.264], ["C", 0.15, 0.55, 0.264], ["Si", 0.1, 0.2, 0.2263], ["Si", 0.2, 0.9, 0.2263], ["Si", 0.3, 0.6, 0.2263], ["Si", 0.4, 0.3, 0.2263], ["Si", 0.5, 1.0, 0.2263], ["Si", 0.6, 0.7, 0.2263], ["Si", 0.7, 0.4, 0.2263], ["Si", 0.8, 0.1, 0.2263], ["Si", 0.9, 0.8, 0.2263], ["Si", 1.0, 0.5, 0.2263], ["C", 0.15, 0.05, 0.1886], ["C", 0.45, 0.15, 0.1886], ["C", 0.35, 0.45, 0.1886], ["C", 0.65, 0.55, 0.1886], ["C", 0.55, 0.85, 0.1886], ["C", 0.85, 0.95, 0.1886], ["C", 0.75, 0.25, 0.1886], ["C", 0.05, 0.35, 0.1886], ["C", 0.95, 0.65, 0.1886], ["C", 0.25, 0.75, 0.1886], ["Si", 0.0, 0.0, 0.1509], ["Si", 0.3, 0.1, 0.1509], ["Si", 0.2, 0.4, 0.1509], ["Si", 0.5, 0.5, 0.1509], ["Si", 0.4, 0.8, 0.1509], ["Si", 0.7, 0.9, 0.1509], ["Si", 0.6, 0.2, 0.1509], ["Si", 0.9, 0.3, 0.1509], ["Si", 0.8, 0.6, 0.1509], ["Si", 0.1, 0.7, 0.1509], ["C", 0.25, 0.25, 0.1132], ["C", 0.35, 0.95, 0.1132], ["C", 0.45, 0.65, 0.1132], ["C", 0.55, 0.35, 0.1132], ["C", 0.65, 0.05, 0.1132], ["C", 0.75, 0.75, 0.1132], ["C", 0.85, 0.45, 0.1132], ["C", 0.95, 0.15, 0.1132], ["C", 0.05, 0.85, 0.1132], ["C", 0.15, 0.55, 0.1132], ["Si", 0.1003, 0.2053, 0.0761], ["Si", 0.1965, 0.9006, 0.0764], ["Si", 0.2962, 0.6006, 0.0729], ["Si", 0.4026, 0.3032, 0.0738], ["Si", 0.5021, 0.9987, 0.0777], ["Si", 0.5988, 0.6966, 0.076], ["Si", 0.6954, 0.4, 0.074], ["Si", 0.7987, 0.101, 0.0764], ["Si", 0.901, 0.8002, 0.0765], ["Si", 0.0031, 0.5043, 0.074], ["C", 0.1482, 0.0538, 0.0403], ["C", 0.4557, 0.1452, 0.0389], ["C", 0.3511, 0.4533, 0.0308], ["C", 0.644, 0.5501, 0.0343], ["C", 0.5494, 0.8491, 0.0402], ["C", 0.851, 0.9509, 0.0396], ["C", 0.7466, 0.2481, 0.0362], ["C", 0.0546, 0.355, 0.0347], ["C", 0.9498, 0.6559, 0.0366], ["C", 0.2395, 0.7544, 0.0352], ["Si", 0.9949, 0.0192, 0.0032], ["Si", 0.3033, 0.0898, 0.0063], ["Si", 0.2078, 0.3807, 0.9927], ["Si", 0.4915, 0.5319, 0.9907], ["Si", 0.3934, 0.8163, 0.0045], ["Si", 0.7063, 0.8821, 0.0049], ["Si", 0.6052, 0.1725, 0.9989], ["Si", 0.8978, 0.3065, 0.0014], ["Si", 0.8017, 0.597, 0.0011], ["Si", 0.0793, 0.7318, 0.9935], ["O", 0.1271, 0.7339, 0.5066], ["O", 0.5856, 0.3645, 0.7664], ["O", 0.0632, 0.382, 0.6965], ["Tm", 0.1643, 0.0965, 0.761], ["Tm", 0.2153, 0.5762, 0.5578], ["Tm", 0.0638, 0.1578, 0.5523], ["O", 0.5097, 0.0014, 0.5836], ["O", 0.7131, 0.2509, 0.6891], ["O", 0.5678, 0.2337, 0.9495], ["O", 0.9357, 0.3028, 0.5086], ["O", 0.078, 0.9553, 0.8238], ["O", 0.9833, 0.2188, 0.7809], ["O", 0.4652, 0.4647, 0.6865], ["O", 0.6482, 0.8531, 0.8827], ["O", 0.6668, 0.31, 0.5755], ["O", 0.7675, 0.8944, 0.7832], ["Tm", 0.8563, 0.4343, 0.5674], ["Tm", 0.2617, 0.9807, 0.8669], ["O", 0.8486, 0.4506, 0.9738], ["O", 0.9196, 0.3996, 0.8622], ["O", 0.5836, 0.6032, 0.8283], ["Tm", 0.6869, 0.1387, 0.626], ["O", 0.1998, 0.5202, 0.8201], ["Tm", 0.4706, 0.2429, 0.7114], ["O", 0.4791, 0.8553, 0.6836], ["Tm", 0.6954, 0.466, 0.7117], ["Tm", 0.7986, 0.0903, 0.741], ["O", 0.9782, 0.6888, 0.8316], ["Tm", 0.416, 0.1977, 0.5575], ["O", 0.4477, 0.0913, 0.8789], ["Tm", 0.2049, 0.315, 0.6437], ["O", 0.268, 0.1382, 0.6929], ["O", 0.0856, 0.6485, 0.7366], ["O", 0.9506, 0.0, 0.5895], ["Tm", 0.4872, 0.1713, 0.8106], ["Tm", 0.9989, 0.9248, 0.6584], ["O", 0.9932, 0.6172, 0.5791], ["O", 0.4433, 0.6923, 0.9713], ["Tm", 0.8769, 0.7244, 0.7509], ["O", 0.4791, 0.2112, 0.6369], ["O", 0.7233, 0.2411, 0.4751], ["Tm", 0.3755, 0.2952, 0.908], ["O", 0.1467, 0.4345, 0.5063], ["Tm", 0.1863, 0.7441, 0.7996], ["Tm", 0.7138, 0.4177, 0.8278], ["Tm", 0.0016, 0.5576, 0.6553], ["O", 0.7628, 0.976, 0.6696], ["O", 0.8233, 0.9352, 0.4769], ["Tm", 0.4089, 0.4889, 0.7926], ["O", 0.2103, 0.5454, 0.6351], ["O", 0.2353, 0.1358, 0.5973], ["O", 0.0102, 0.3301, 0.6024], ["O", 0.8994, 0.7404, 0.6741], ["Tm", 0.5334, 0.452, 0.6157], ["O", 0.3395, 0.9778, 0.795], ["O", 0.8741, 0.0338, 0.8915], ["O", 0.0452, 0.8896, 0.9726], ["O", 0.2512, 0.1423, 0.5074], ["Tm", 0.8549, 0.8595, 0.8509], ["O", 0.3528, 0.3978, 0.5774], ["O", 0.6681, 0.6891, 0.7224], ["O", 0.2629, 0.2224, 0.9755], ["Tm", 0.9363, 0.818, 0.5466], ["Tm", 0.5354, 0.8055, 0.5551], ["O", 0.5113, 0.4847, 0.9376], ["O", 0.7374, 0.7792, 0.5732], ["O", 0.5656, 0.8597, 0.477], ["Tm", 0.3346, 0.6766, 0.6799], ["O", 0.7513, 0.7434, 0.9743], ["O", 0.948, 0.162, 0.9748], ["O", 0.9993, 0.9901, 0.7262], ["Tm", 0.6596, 0.0695, 0.8993], ["Tm", 0.0738, 0.5395, 0.8832], ["O", 0.3493, 0.9554, 0.9741], ["O", 0.1898, 0.1929, 0.8738], ["O", 0.2065, 0.4348, 0.9397], ["O", 0.383, 0.4451, 0.4777], ["O", 0.368, 0.6902, 0.7562], ["Tm", 0.5335, 0.8484, 0.7571], ["O", 0.704, 0.1898, 0.8353], ["O", 0.9119, 0.6452, 0.4789], ["O", 0.754, 0.5212, 0.6376], ["Tm", 0.6843, 0.7679, 0.6523], ["O", 0.3108, 0.7604, 0.8662], ["O", 0.0477, 0.994, 0.5019], ["Tm", 0.0516, 0.4326, 0.7673], ["O", 0.5681, 0.0721, 0.7479], ["O", 0.8419, 0.5017, 0.7653], ["Tm", 0.3519, 0.9978, 0.6436], ["O", 0.6486, 0.5487, 0.4777], ["O", 0.0656, 0.6515, 0.9463], ["Tm", 0.5061, 0.6895, 0.8894], ["O", 0.4745, 0.151, 0.4774], ["O", 0.378, 0.7268, 0.5071], ["O", 0.4825, 0.671, 0.6103], ["O", 0.4757, 0.3647, 0.8498], ["O", 0.6611, 0.0191, 0.9759], ["Tm", 0.9797, 0.1869, 0.8552], ["O", 0.2029, 0.8394, 0.6489], ["O", 0.3199, 0.2824, 0.7692]]}, "structure_after_r2scan": {"lattice_angstrom": [[8.708, 4.354, 0.0], [-4.354, 8.708, 0.0], [0.0, 0.0, 28.858]], "sites_fractional": [["Si", 0.9781, 0.9879, 0.4534], ["Si", 0.3193, 0.1136, 0.4573], ["Si", 0.2245, 0.4145, 0.4588], ["Si", 0.5129, 0.5011, 0.4476], ["Si", 0.4189, 0.7919, 0.4591], ["Si", 0.6991, 0.8996, 0.4442], ["Si", 0.6033, 0.199, 0.4434], ["Si", 0.88, 0.2875, 0.4575], ["Si", 0.7897, 0.5961, 0.4476], ["Si", 0.0755, 0.6912, 0.4558], ["C", 0.2519, 0.2545, 0.4187], ["C", 0.3458, 0.9466, 0.4221], ["C", 0.4524, 0.6529, 0.4147], ["C", 0.5529, 0.3515, 0.4105], ["C", 0.6502, 0.0481, 0.4094], ["C", 0.7467, 0.7464, 0.411], ["C", 0.8509, 0.4431, 0.416], ["C", 0.9482, 0.1473, 0.4176], ["C", 0.0421, 0.8442, 0.4161], ["C", 0.151, 0.551, 0.4181], ["Si", 0.1008, 0.2004, 0.3799], ["Si", 0.197, 0.8981, 0.3802], ["Si", 0.2984, 0.6022, 0.3782], ["Si", 0.3977, 0.3015, 0.3767], ["Si", 0.4946, 0.9972, 0.377], ["Si", 0.5971, 0.6998, 0.3752], ["Si", 0.7037, 0.3993, 0.3755], ["Si", 0.8031, 0.1005, 0.3756], ["Si", 0.8996, 0.7982, 0.3757], ["Si", 0.0024, 0.4973, 0.3786], ["C", 0.15, 0.05, 0.3395], ["C", 0.45, 0.15, 0.3395], ["C", 0.35, 0.45, 0.3395], ["C", 0.65, 0.55, 0.3395], ["C", 0.55, 0.85, 0.3395], ["C", 0.85, 0.95, 0.3395], ["C", 0.75, 0.25, 0.3395], ["C", 0.05, 0.35, 0.3395], ["C", 0.95, 0.65, 0.3395], ["C", 0.25, 0.75, 0.3395], ["Si", 0.0, 0.0, 0.3018], ["Si", 0.3, 0.1, 0.3018], ["Si", 0.2, 0.4, 0.3018], ["Si", 0.5, 0.5, 0.3018], ["Si", 0.4, 0.8, 0.3018], ["Si", 0.7, 0.9, 0.3018], ["Si", 0.6, 0.2, 0.3018], ["Si", 0.9, 0.3, 0.3018], ["Si", 0.8, 0.6, 0.3018], ["Si", 0.1, 0.7, 0.3018], ["C", 0.25, 0.25, 0.264], ["C", 0.35, 0.95, 0.264], ["C", 0.45, 0.65, 0.264], ["C", 0.55, 0.35, 0.264], ["C", 0.65, 0.05, 0.264], ["C", 0.75, 0.75, 0.264], ["C", 0.85, 0.45, 0.264], ["C", 0.95, 0.15, 0.264], ["C", 0.05, 0.85, 0.264], ["C", 0.15, 0.55, 0.264], ["Si", 0.1, 0.2, 0.2263], ["Si", 0.2, 0.9, 0.2263], ["Si", 0.3, 0.6, 0.2263], ["Si", 0.4, 0.3, 0.2263], ["Si", 0.5, 1.0, 0.2263], ["Si", 0.6, 0.7, 0.2263], ["Si", 0.7, 0.4, 0.2263], ["Si", 0.8, 0.1, 0.2263], ["Si", 0.9, 0.8, 0.2263], ["Si", 1.0, 0.5, 0.2263], ["C", 0.15, 0.05, 0.1886], ["C", 0.45, 0.15, 0.1886], ["C", 0.35, 0.45, 0.1886], ["C", 0.65, 0.55, 0.1886], ["C", 0.55, 0.85, 0.1886], ["C", 0.85, 0.95, 0.1886], ["C", 0.75, 0.25, 0.1886], ["C", 0.05, 0.35, 0.1886], ["C", 0.95, 0.65, 0.1886], ["C", 0.25, 0.75, 0.1886], ["Si", 0.0, 0.0, 0.1509], ["Si", 0.3, 0.1, 0.1509], ["Si", 0.2, 0.4, 0.1509], ["Si", 0.5, 0.5, 0.1509], ["Si", 0.4, 0.8, 0.1509], ["Si", 0.7, 0.9, 0.1509], ["Si", 0.6, 0.2, 0.1509], ["Si", 0.9, 0.3, 0.1509], ["Si", 0.8, 0.6, 0.1509], ["Si", 0.1, 0.7, 0.1509], ["C", 0.25, 0.25, 0.1132], ["C", 0.35, 0.95, 0.1132], ["C", 0.45, 0.65, 0.1132], ["C", 0.55, 0.35, 0.1132], ["C", 0.65, 0.05, 0.1132], ["C", 0.75, 0.75, 0.1132], ["C", 0.85, 0.45, 0.1132], ["C", 0.95, 0.15, 0.1132], ["C", 0.05, 0.85, 0.1132], ["C", 0.15, 0.55, 0.1132], ["Si", 0.101, 0.2054, 0.0756], ["Si", 0.1965, 0.9003, 0.0761], ["Si", 0.2973, 0.6003, 0.0727], ["Si", 0.403, 0.3032, 0.0736], ["Si", 0.5023, 0.9989, 0.0775], ["Si", 0.5988, 0.6969, 0.076], ["Si", 0.6959, 0.4002, 0.0742], ["Si", 0.7991, 0.1005, 0.0764], ["Si", 0.9015, 0.7999, 0.0764], ["Si", 0.0038, 0.5038, 0.0738], ["C", 0.1488, 0.0537, 0.0404], ["C", 0.456, 0.1454, 0.0392], ["C", 0.3539, 0.4532, 0.0316], ["C", 0.6453, 0.5506, 0.0354], ["C", 0.5492, 0.8491, 0.0408], ["C", 0.8512, 0.9502, 0.0402], ["C", 0.7479, 0.2482, 0.0375], ["C", 0.0568, 0.3555, 0.0348], ["C", 0.9506, 0.6552, 0.0372], ["C", 0.2404, 0.7539, 0.0357], ["Si", 0.9952, 0.0175, 0.0035], ["Si", 0.3037, 0.0909, 0.0061], ["Si", 0.2131, 0.3824, 0.9925], ["Si", 0.4956, 0.5326, 0.9915], ["Si", 0.3939, 0.8155, 0.0048], ["Si", 0.7063, 0.882, 0.0057], ["Si", 0.6076, 0.1733, 0.0001], ["Si", 0.8987, 0.3065, 0.0024], ["Si", 0.8023, 0.5966, 0.0019], ["Si", 0.0805, 0.7293, 0.994], ["O", 0.1439, 0.7314, 0.5034], ["O", 0.6192, 0.3613, 0.7669], ["O", 0.0958, 0.3801, 0.6964], ["Tm", 0.1937, 0.097, 0.7617], ["Tm", 0.247, 0.5727, 0.5565], ["Tm", 0.0809, 0.1585, 0.5525], ["O", 0.5411, 0.9975, 0.5841], ["O", 0.7398, 0.2488, 0.6884], ["O", 0.5793, 0.2386, 0.951], ["O", 0.946, 0.2988, 0.5079], ["O", 0.0981, 0.9674, 0.8276], ["O", 0.0094, 0.2182, 0.7798], ["O", 0.5004, 0.4639, 0.6874], ["O", 0.6726, 0.858, 0.884], ["O", 0.707, 0.3134, 0.5775], ["O", 0.7954, 0.8953, 0.7843], ["Tm", 0.8893, 0.4436, 0.5689], ["Tm", 0.2859, 0.9834, 0.8687], ["O", 0.8481, 0.45, 0.9754], ["O", 0.9526, 0.4042, 0.8609], ["O", 0.612, 0.6054, 0.829], ["Tm", 0.7199, 0.1366, 0.6249], ["O", 0.2326, 0.5247, 0.8193], ["Tm", 0.5019, 0.2411, 0.7111], ["O", 0.5148, 0.8533, 0.6834], ["Tm", 0.7305, 0.465, 0.7117], ["Tm", 0.8282, 0.0895, 0.7407], ["O", 0.0121, 0.6956, 0.8302], ["Tm", 0.4351, 0.1893, 0.5571], ["O", 0.4714, 0.0958, 0.8797], ["Tm", 0.234, 0.3113, 0.6436], ["O", 0.2952, 0.1327, 0.693], ["O", 0.1197, 0.6446, 0.7352], ["O", 0.97, 0.0014, 0.5904], ["Tm", 0.5172, 0.1721, 0.8113], ["Tm", 0.0353, 0.9309, 0.6594], ["O", 0.0313, 0.6244, 0.5807], ["O", 0.4447, 0.6912, 0.9723], ["Tm", 0.9126, 0.7318, 0.7501], ["O", 0.5056, 0.212, 0.6358], ["O", 0.7274, 0.242, 0.4756], ["Tm", 0.3957, 0.3006, 0.9076], ["O", 0.1545, 0.431, 0.5082], ["Tm", 0.2216, 0.7489, 0.798], ["Tm", 0.7459, 0.4201, 0.8274], ["Tm", 0.0431, 0.5646, 0.6573], ["O", 0.798, 0.9785, 0.6708], ["O", 0.8278, 0.9373, 0.4769], ["Tm", 0.4398, 0.4884, 0.7916], ["O", 0.2488, 0.5394, 0.6342], ["O", 0.2578, 0.129, 0.5977], ["O", 0.0425, 0.3324, 0.6018], ["O", 0.9355, 0.7469, 0.6731], ["Tm", 0.5645, 0.4466, 0.6155], ["O", 0.3606, 0.9736, 0.7966], ["O", 0.8984, 0.0358, 0.8951], ["O", 0.0446, 0.8863, 0.974], ["O", 0.2619, 0.137, 0.5084], ["Tm", 0.8856, 0.8639, 0.8517], ["O", 0.3861, 0.3936, 0.5744], ["O", 0.7056, 0.6904, 0.7221], ["O", 0.2653, 0.2238, 0.9756], ["Tm", 0.9632, 0.8172, 0.5476], ["Tm", 0.562, 0.8005, 0.5549], ["O", 0.5252, 0.4878, 0.939], ["O", 0.7655, 0.7696, 0.5714], ["O", 0.5699, 0.8613, 0.4771], ["Tm", 0.3732, 0.6718, 0.6794], ["O", 0.7505, 0.7426, 0.9755], ["O", 0.947, 0.1613, 0.9767], ["O", 0.03, 0.9759, 0.7299], ["Tm", 0.6841, 0.0739, 0.901], ["Tm", 0.1028, 0.5472, 0.8814], ["O", 0.3496, 0.9551, 0.9747], ["O", 0.2131, 0.1969, 0.8759], ["O", 0.2223, 0.4411, 0.9406], ["O", 0.3839, 0.4496, 0.4774], ["O", 0.4027, 0.691, 0.7562], ["Tm", 0.5702, 0.8461, 0.757], ["O", 0.734, 0.1944, 0.838], ["O", 0.9188, 0.6443, 0.4798], ["O", 0.7887, 0.5257, 0.6382], ["Tm", 0.7203, 0.7663, 0.6516], ["O", 0.3336, 0.7603, 0.8678], ["O", 0.0561, 0.9942, 0.5011], ["Tm", 0.083, 0.4325, 0.7676], ["O", 0.599, 0.071, 0.7491], ["O", 0.8745, 0.5048, 0.7659], ["Tm", 0.3839, 0.9933, 0.6443], ["O", 0.6511, 0.551, 0.4777], ["O", 0.0671, 0.6485, 0.947], ["Tm", 0.5317, 0.6911, 0.8897], ["O", 0.4796, 0.1512, 0.4768], ["O", 0.3919, 0.725, 0.5101], ["O", 0.5145, 0.6682, 0.6111], ["O", 0.5027, 0.3669, 0.8502], ["O", 0.6614, 0.0194, 0.9773], ["Tm", 0.0032, 0.1845, 0.8551], ["O", 0.2355, 0.8345, 0.6492], ["O", 0.3502, 0.2804, 0.7694]]}, "definitions": "The barrier for holes is the channel's valence edge less the insulator's, and that for electrons is the insulator's conduction edge less the channel's. By our own rule, the glass's valence edge passes over one filled level for every 20 anions, which in oxides usually puts it 0.2 to 0.7 eV under the highest, and with nitrogen can put it further. Its conduction edge passes over up to as many empty levels that are spread over fewer than ten atoms.", "run_times": ["r²SCAN and HSE06 on the channel's crystal in our DFT code (8 atoms): 9 s on 16 vCPUs (AMD EPYC).", "melt, quench and vibrations of the glass with PET-MAD, 6 runs (100 atoms): 1,040 to 2,305 s each on 4 vCPUs (AMD EPYC, Intel Xeon).", "r²SCAN relaxation of the glass in our DFT code, 6 runs (100 atoms): 101 to 878 s each on 16 vCPUs (AMD EPYC, Intel Xeon).", "levels of the glass in our DFT code, once with HSE06 and twice with dielectric-dependent PBE0, 6 runs (100 atoms): 205 to 472 s each on 16 vCPUs (AMD EPYC, Intel Xeon).", "melt and quench of the insulator on the channel with PET-MAD, 10 runs (230 atoms): 576 to 1,562 s each on 16 vCPUs (AMD EPYC, Intel Xeon).", "r²SCAN relaxation of the stack in our DFT code, 10 runs (230 atoms): 141 to 214 s each on 16 vCPUs (AMD EPYC, Intel Xeon)."]}